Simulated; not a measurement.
{"formula": "Na6CdGe2", "space_group": "C2/m", "property": "band gap", "method": {"name": "HSE06, without phonons or spin–orbit coupling", "program": "dft", "known_error": "In our tests HSE06 closed several narrow gaps, of up to 0.3 eV, and an optical one of 0.75 eV. A zero can also be false where the real crystal has a lower symmetry."}, "caution": "The crystal's structure or ground state is in some doubt; see the notes after the results.", "values": {"band_gap_eV": 0.0}, "structure": {"cell": {"a": 10.034, "b": 5.194, "c": 9.155, "beta": 100.07}, "sites": [["Na", "4i", 0.179, 0, 0.5811], ["Na", "4i", 0.2906, 0, 0.9197], ["Na", "4i", 0.476, 0, 0.2728], ["Cd", "2a", 0, 0, 0], ["Ge", "4i", 0.1601, 0, 0.2525]], "relaxed_in": "r²SCAN", "starting_structure": "a calculated one from the Open Quantum Materials Database"}, "ground_state": {"method": "r²SCAN", "program": "dft", "energy_above_hull_meV_per_atom": 0, "band_gap_eV": 0.0, "magnetic_order": "none"}, "notes_on_the_results": {"notes": ["The valence and conduction bands overlap, by at least 0.22 eV.", "The remaining notes are on the crystal's structure and ground state.", "The ground state's bands, in r²SCAN, touch or overlap only slightly, and that functional can close a real gap."]}, "run_times": {"this_property": ["HSE06 single point with band energies (9 atoms, 81 k-points, bands at 11 k-points): 19 s on 16 vCPUs (AMD EPYC)."]}}